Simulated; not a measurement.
{"formula": "Mn3CoSi", "space_group": "P2_13", "property": "orbital make-up of the electronic states", "method": {"name": "r²SCAN, with Löwdin's projections of the states", "program": "our DFT code", "known_error": "In our tests on 61 crystals, our DFT code and VASP agreed within 0.05 eV on a centre and 1 point on a share nine times in ten, but another choice of orbitals often changes a share by 10 to 60% of itself, and typically moves a centre by 0.1 eV, or by 0.3 for an early metal's d and 0.7 for a metal's p."}, "notes": ["Our DFT code projects the states on free atoms' orbitals, made orthogonal by Löwdin's method, and our own script averages over energy, so counts and shares are approximate.", "A shell's centre is the mean energy of the middle 80% of its filled states, over all its element's atoms, and its marks are the means around their 10% and 90% points. Its count includes its share of the bonds, so a formally empty shell has one too.", "Energies are from the Fermi level, and states are counted down to −12 eV, or −17 for Si 3p. A shell may have gaps between its marks, so its centre is a mean and needn't be a level. Weight in a distant band can pull a mark far out, and the centre too.", "Densities of states are of both spins, and are converged to about 5%, except beside narrow peaks and in dips. Those at the Fermi level are averaged over about 0.1 eV, so beside a steep edge they take in its tail.", "The rest of the states lies in shells that aren't named, such as most elements' outer s, or in no orbital, as between the atoms. Most metals' empty p shells aren't projected on, so their neighbours' counts and shares take in part of that weight.", "The remaining notes are on the crystal's structure and ground state.", "r²SCAN puts the magnetic metals Cr, Fe and Co too low in energy beside many of their compounds, so one that has been made can seem unstable, most of all where that element is among its competing phases.", "r²SCAN can give a metal moments that are too large, or that the real one lacks, and can choose the wrong order.", "r²SCAN's large moments on Mn made several metals' volumes over 5% too large in our tests."], "caution": "The crystal's structure or ground state is in some doubt; see the notes after the results.", "structure": {"cell": {"a": 6.279}, "sites": [["Mn", "12b", 0.0448, 0.1231, 0.7976], ["Co", "4a", 0.1826, 0.1826, 0.1826], ["Si", "4a", 0.5656, 0.5656, 0.5656]], "relaxed_in": "r²SCAN", "starting_structure": "a calculated one from the Alexandria database"}, "values": {"filled_shells": {"Mn 3d": {"electrons_per_atom": 5.7, "centre_eV": -3.07, "lower_mark_eV": -4.8, "upper_mark_eV": -1.1}, "Co 3d": {"electrons_per_atom": 8.0, "centre_eV": -2.15, "lower_mark_eV": -4.2, "upper_mark_eV": -0.9}, "Si 3p": {"electrons_per_atom": 3.4, "centre_eV": -4.52, "lower_mark_eV": -6.7, "upper_mark_eV": -1.4}}, "states_at_the_fermi_level_per_eV_per_atom": 0.5, "mean_states_per_eV_per_atom_in_ranges_from_the_fermi_level": {"−1.5 to 0 eV": 0.79, "−0.3 to 0 eV": 0.44, "0 to 0.3 eV": 0.54, "0 to 1.5 eV": 0.91}, "shares_at_the_fermi_level_percent": {"Mn 3d": 57, "Co 3d": 21, "Si 3p": 6, "the rest": 16}, "states_at_the_fermi_level_per_eV_per_atom_of_its_element": {"Mn 3d": 0.48, "Co 3d": 0.52, "Si 3p": 0.16}}, "ground_state": {"method": "r²SCAN", "program": "our DFT code", "energy_above_hull_meV_per_atom": 42, "magnetic_order": "ferrimagnetic", "kind_of_order_is_decided_in_this_method": false}, "notes_on_the_results": {"notes": ["Within 1.5 eV of the Fermi level the density of states, per eV and atom and averaged over about 0.1 eV, is highest (1.51) at the lower end of that range. Within 1.5 eV of the Fermi level it is lowest (0.43) at −0.20 eV.", "The remaining notes are on the crystal's structure and ground state.", "The magnetic order is undecided, since the lowest states are too close to rank with confidence.", "A non-collinear magnetic order, of which none was calculated, is likely to be lower.", "In its magnetic order, a distortion strains the crystal by up to 1.3% and shifts atoms by up to 0.06 Å, which is averaged out in the structure that is given."]}, "run_times": {"this_property": ["Our DFT code, r²SCAN single point with density of states (20 atoms, 6×6×6 k-mesh, 11×11×11 k-mesh for the density of states, spin-polarised): 5.2 min on 16 vCPUs (AMD EPYC)."]}}